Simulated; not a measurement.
{"formula": "Mn2Co2NiRhAl2", "space_group": "P-4m2", "property": "Bader charges", "method": {"name": "r²SCAN, with Bader's analysis of the density", "program": "our DFT code", "known_error": "In our tests on over 100 crystals, our DFT code's and VASP's mean charges of an element differed by 0.01 e in the median, and by about 0.3 e at most, in perchlorates, where our DFT code's match a calculation with all the electrons."}, "notes": ["Sites are numbered by element in the order of the structure's list, and are given only where an element's atoms differ by 0.05 e or more.", "A Bader charge is not an oxidation state: in a salt it's usually smaller, and in an alloy it also counts how the atoms share the space.", "Our own script averages the atoms' charges, and gives any maximum of the density on a bond between two like atoms of a non-metal or metalloid to those atoms.", "Electrons between the atoms, as in an electride, count as an atom's unless the density has a maximum there.", "The remaining notes are on the crystal's structure and ground state.", "r²SCAN puts the magnetic metals Cr, Fe and Co too low in energy beside many of their compounds, so one that has been made can seem unstable, most of all where that element is among its competing phases.", "r²SCAN can give a metal moments that are too large, or that the real one lacks, and can choose the wrong order."], "structure": {"cell": {"a": 4.098, "c": 5.8}, "sites": [["Mn", "2g", 0, 0.5, 0.242], ["Co", "1a", 0, 0, 0], ["Co", "1c", 0.5, 0.5, 0.5], ["Ni", "1b", 0.5, 0.5, 0], ["Rh", "1d", 0, 0, 0.5], ["Al", "2g", 0, 0.5, 0.7531]], "relaxed_in": "r²SCAN", "starting_structure": "a calculated one from the Open Quantum Materials Database"}, "values": {"mean_charges_e": {"Mn": 0.57, "Co": -0.87, "Ni": -1.22, "Rh": -1.93, "Al": 1.87}, "charges_of_unlike_sites_e": {"Co1": -0.96, "Co2": -0.78}, "mean_basin_volumes_Å3": {"Mn": 10.5, "Co": 14.5, "Ni": 15.6, "Rh": 20.2, "Al": 5.8}}, "ground_state": {"method": "r²SCAN", "program": "our DFT code", "energy_above_hull_meV_per_atom": 53, "magnetic_order": "ferromagnetic"}, "run_times": {"this_property": ["Our DFT code, r²SCAN single point with Bader charges (8 atoms, 864 k-points, spin-polarised): 1.8 min on 4 vCPUs (AMD EPYC)."]}}